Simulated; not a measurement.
{"material": "amorphous Sn₆₅In₂₉W₆ oxide", "nominal_atomic_percent": {"In": 9.95, "O": 65.69, "Sn": 22.3, "W": 2.06}, "how_its_cells_were_made": "The learned potential PET-MAD-S 1.6 cooled 6 melts of about 100 atoms (starting temperature 3600 to 4000 K) at 79 to 89 K/ps, with its pressure corrected to DFT's, to 45% of their starting temperature, and then to 300 K in a few ps. VASP, in r²SCAN+rVV10 without spin, then relaxed each glass's atoms and volume at 0 K. Springs kept the hot anions from pairing. So fast a quench leaves more disorder than a real glass has, and the composition may really crystallise or unmix.", "cell": "Number 5 of 6. One cell's values scatter about the glass's.", "atoms_in_the_cell": {"In": 10, "O": 65, "Sn": 22, "W": 2}, "structure": {"method": "A learned potential's quench, last relaxed in r²SCAN+rVV10 by our DFT code.", "cubic_cell_side_angstrom": 10.793, "positions_angstrom": {"In": [[5.51, 0.56, 6.83], [0.49, 1.21, 8.15], [5.04, 9.75, 0.46], [3.42, 1.89, 0.19], [7.03, 3.04, 1.36], [2.39, 4.51, 2.82], [9.1, 7.16, 6.91], [5.34, 8.49, 3.87], [10.47, 5.73, 1.03], [8.19, 5.92, 3.65]], "O": [[3.19, 2.63, 2.32], [5.34, 10.59, 4.59], [5.56, 4.25, 2.35], [2.65, 6.26, 9.08], [10.26, 2.33, 9.59], [9.28, 4.95, 6.87], [4.12, 0.24, 9.73], [4.48, 2.75, 4.93], [3.81, 0.2, 1.72], [1.63, 3.09, 5.3], [9.99, 2.13, 6.52], [7.1, 9.44, 2.97], [3.55, 5.39, 4.49], [7.11, 10.17, 0.39], [8.8, 8.27, 10.25], [0.74, 7.46, 0.13], [9.3, 7.15, 4.88], [1.31, 10.17, 9.2], [6.3, 1.62, 2.85], [4.96, 2.56, 7.61], [2.46, 8.48, 7.19], [0.94, 4.7, 10.47], [3.41, 5.8, 1.37], [7.14, 4.52, 5.02], [8.86, 10.16, 4.83], [10.68, 7.71, 7.97], [5.92, 5.43, 10.53], [8.59, 4.51, 2.15], [7.8, 3.32, 10.22], [9.56, 7.34, 2.35], [7.68, 3.3, 7.81], [8.93, 1.9, 1.51], [5.0, 9.34, 7.55], [3.46, 8.2, 4.85], [0.44, 4.34, 8.11], [6.51, 8.02, 5.63], [2.15, 2.44, 8.34], [1.07, 6.34, 5.49], [10.01, 10.01, 1.26], [2.71, 0.37, 4.1], [6.76, 0.67, 8.56], [7.3, 6.46, 7.97], [9.89, 4.27, 4.52], [6.06, 6.44, 3.54], [9.19, 5.64, 10.05], [4.76, 6.63, 7.11], [0.56, 3.97, 2.02], [7.85, 8.96, 7.48], [5.53, 2.17, 0.12], [3.4, 0.47, 6.75], [7.2, 7.18, 1.21], [0.86, 0.12, 6.47], [9.61, 10.59, 9.35], [8.74, 1.99, 4.17], [3.45, 8.53, 10.39], [6.23, 8.26, 9.43], [2.75, 4.73, 7.09], [3.46, 3.76, 10.08], [1.71, 8.97, 2.29], [1.28, 1.1, 0.66], [7.02, 1.46, 5.8], [4.6, 8.11, 1.87], [0.27, 1.23, 3.32], [1.28, 6.42, 2.63], [0.67, 9.33, 4.62]], "Sn": [[0.39, 4.46, 6.08], [10.73, 8.72, 9.6], [2.5, 7.59, 1.13], [9.92, 3.02, 2.91], [8.37, 8.86, 1.52], [2.4, 9.82, 5.61], [0.23, 7.58, 3.87], [5.32, 4.54, 4.31], [7.32, 0.38, 4.09], [4.37, 1.34, 3.4], [10.07, 0.95, 0.25], [10.33, 0.6, 5.09], [6.28, 2.58, 9.12], [9.3, 4.0, 8.89], [8.27, 3.11, 5.91], [2.97, 6.62, 6.19], [3.18, 9.61, 8.72], [5.39, 6.15, 1.52], [3.16, 2.69, 6.61], [7.67, 9.85, 9.26], [7.42, 6.62, 10.04], [1.7, 0.12, 2.36]], "W": [[2.14, 4.6, 9.16], [6.09, 7.84, 7.34]]}}, "density": {"method": "The volume that VASP's r²SCAN+rVV10 gave after the learned potential's quench.", "known_error": "It was 4% from the measured density (root mean square) in 45 oxide glasses and dense films.", "g_per_cm3": 6.83}, "thermal_conductivity": {"method": "Calculated by the harmonic theory of Allen and Feldman, in r²SCAN+rVV10 without spin, by our plane-wave PAW DFT code. That relaxed the cell's atoms again at its volume, to 0.003 eV/Å, and found its force constants by perturbation theory, at 500 eV and Γ. They were interpolated to 4×4×4 wavevectors, with the long-ranged forces of the Born charges. A mode's diffusivity sums its couplings to the others by the heat flux, and we gave that sum's delta function a Gaussian's standard deviation of 1.1 meV, which is four spacings of the lower half of the modes. The modes have Bose–Einstein statistics, and the structure is frozen at every temperature. Anharmonicity, the long free paths of sound waves, any electrons' heat and a film's interfaces are left out.", "known_error": "It usually reads low, and it failed its check on films. For about 55 bulk oxide glasses at room temperature, it gave a median 0.8 of the measured value, and 0.65 to 1.1 for eight in ten. About a quarter of those were measured as diffusivities, which we multiplied by our own heat capacities. For 19 oxide and nitride films the median was 0.8 too, but that range was 0.5 to 1.6, and it predicted the changes between one laboratory's films no better than assuming none. In–Zn and In–Ga–Zn oxides read 0.45 to 0.75, and no oxide of Hf or Zr could be checked. Other temperatures are nearly unchecked, and the cold values can be much lower still, as Si₃N₄'s was at 100 K.", "at_300_k_w_per_m_k": 0.769, "along_x_y_and_z_at_300_k_w_per_m_k": [0.849, 0.677, 0.781], "by_temperature_w_per_m_k": {"100 K": 0.433, "150 K": 0.568, "200 K": 0.66, "250 K": 0.724, "300 K": 0.769, "400 K": 0.824, "500 K": 0.854, "600 K": 0.872}}, "dielectric_response": {"method": "Perturbation theory in r²SCAN+rVV10 by our DFT code, on a shifted 2×2×2 mesh, with the ions' part from the harmonic modes at Γ. One soft mode can dominate that part in a cell.", "known_error": "These weren't themselves checked against measurements. In 356 oxide cells both constants were a median 2% above those of a method in VASP, whose static constant erred by about 25% against measured oxides. That one was 1.6 to 1.8 times too high for five of nine films with much La or Zr, and only 0.4 to 0.6 of the four highest measured constants, those of Nb₂O₅, SrTa₂O₆, LaLuO₃ and a bismuth borate.", "electronic_dielectric_constant": 4.41, "static_dielectric_constant": 20.0, "mean_born_charges_e": {"In": 3.5, "O": -2.1, "Sn": 4.1, "W": 5.58}}, "run_times": ["r²SCAN+rVV10 relaxation, perturbation theory with a field and Allen–Feldman sums in our DFT code (99 atoms): 664 s on 16 vCPUs (AMD EPYC)."]}